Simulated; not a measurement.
{"formula": "BaH2Cl4", "space_group": "Fddd", "property": "refractive index and optical absorption", "method": {"name": "r²SCAN+rVV10 by independent particles, moved to HSE06's gap, without excitons, local fields, phonons or spin–orbit coupling", "program": "dft", "known_error": "In our tests on 54 crystals with direct gaps over 1.2 eV, it missed the refractive index measured below the gap by 3% on average, while Abbe numbers were about a quarter too high, and absorption near the edge was often only half the measured."}, "notes": ["The onsets rest on HSE06's gap, which is too narrow in such halides, and leave out excitons, which lower a real edge and so take back part of that error. In our tests on five, that gap lay from 1.5 eV under the measured edge of absorption to 0.3 above it.", "Coordinates of k are in the reciprocal axes of the conventional cell.", "The remaining notes are on the crystal's structure and ground state.", "The gap of a halide in r²SCAN+rVV10 is typically 25 to 35% too narrow, by our tests."], "structure": {"origin_choice": 2, "cell": {"a": 7.206, "b": 13.826, "c": 13.914}, "sites": [["Ba", "8a", 0.125, 0.125, 0.125], ["H", "16g", 0.125, 0.125, 0.5109], ["Cl", "32h", 0.0251, 0.2949, 0.9851]], "relaxed_in": "r²SCAN+rVV10", "starting_structure": "a calculated one from the Open Quantum Materials Database"}, "values": {"refractive_index_at_long_wavelengths": 1.68, "electronic_permittivity": 2.83, "refractive_index_at_589_nm": 1.71, "refractive_index_at_589_nm_by_polarisation": {"along a": 1.76, "along b": 1.75, "along c": 1.61}, "birefringence_at_long_wavelengths": 0.141, "birefringence_at_589_nm": 0.151, "abbe_number": 44, "onset_of_direct_absorption_at_1_per_μm_eV": 6.99, "onset_above_band_gap_eV": 0.06, "onset_of_direct_absorption_at_10_per_μm_eV": 7.21, "direct_absorption_at_589_nm_per_μm": 0, "efficiency_of_an_ideal_solar_cell_0.5_μm_thick_by_direct_absorption_percent": 0.0}, "ground_state": {"method": "r²SCAN+rVV10", "program": "dft", "energy_above_hull_meV_per_atom": 56, "magnetic_order": "none"}, "notes_on_the_results": {"notes": ["Every transition is moved up by 0.85 eV, which makes the least direct gap 6.99 eV, as in HSE06. The band gap in HSE06 is 6.93 eV, and without phonons nothing is absorbed between the two.", "The transition across r²SCAN+rVV10's least direct gap, at a point near k = (0, 0, 0.5), is allowed: its Kane energy 2|p|²/m is 1.59 eV, as a mean over polarisations (4.8 along a, 0.00 along b and 0.00 along c).", "Some polarisation reaches 1 per μm at 6.99 eV, and at 7.37 eV all of them do, a spread of 0.37 eV. By axis, it is first reached at 6.99 eV along a, 7.11 eV along b and 7.37 eV along c.", "Up to 14 eV, the mean ε₂, smoothed by 0.1 eV, has peaks of 4.4 at 8.1 eV, 5.0 at 9.3 eV and 3.3 at 11.8 eV."]}, "run_times": {"this_property": ["HSE06 single point with band energies (14 atoms, 3×3×3 k-mesh, bands at 9 k-points): 11 s on 16 vCPUs (AMD EPYC).", "r²SCAN+rVV10 single point with independent-particle optics (14 atoms, 45 k-points, 119 bands, k·p interpolation between the k-points): 51 s on 4 vCPUs (Intel Xeon).", "r²SCAN+rVV10 single point with independent-particle optics (14 atoms, 45 k-points, 1 k-point for the optics, 51 empty bands): 45 s on 4 vCPUs (Intel Xeon).", "Together these used 9.3 vCPU-minutes."]}}